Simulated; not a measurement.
{"formula": "TiCoSb", "space_group": "F-43m", "property": "the elastic constants, and the bulk, shear and Young's moduli, in a hybrid", "method": {"name": "small strains in a hybrid, starting from the crystal as relaxed in HSEsol", "program": "dft", "run_in": "HSEsol", "as_run": ["The DFT code strained the relaxed crystal in HSEsol. Its stresses are corrected for a coarse k-mesh by runs of r²SCAN."], "in_general": "The crystal is strained slightly along each independent direction, in the hybrid that relaxed it and its own magnetic order. Each cell's atoms are relaxed on a coarse k-mesh, and r²SCAN's change of stress on a fine one corrects for that, except in a magnetic or correlated insulator, or where a strain nearly closes r²SCAN's gap. The moduli are Hill's means at 0 K. The DFT code relaxes the crystal and each strained cell's atoms, and gives the stresses. Our own scripts combine them and fit the constants."}, "notes": ["The DFT code strained the relaxed crystal in HSEsol. Its stresses are corrected for a coarse k-mesh by runs of r²SCAN."], "values": {"bulk_modulus_in_GPa": 175, "shear_modulus_in_GPa": 92, "Young's_modulus_in_GPa": 235}, "structure": {"cell": {"a": 5.768}, "sites": [["Ti", "4a", 0, 0, 0], ["Co", "4c", 0.25, 0.25, 0.25], ["Sb", "4b", 0.5, 0.5, 0.5]], "relaxed_in": "HSEsol", "starting_structure": "a calculated one from the Materials Project"}, "notes_on_the_results": {"notes": ["Elastic constants in GPa (atoms relaxed under strains of about 1%): C₁₁ = 324, C₁₂ = 100, C₄₄ = 81.1.", "A polycrystal, by Hill's mean: bulk modulus 175 GPa, shear modulus 92.2 GPa, Young's modulus 235 GPa, Poisson's ratio 0.28.", "Held at the hybrid's lattice and not its own, and with its atoms relaxed, r²SCAN gives a bulk modulus of 187 GPa and a shear modulus of 94.4 GPa."]}, "run_times": {"this_calculation": ["r²SCAN relaxation in a fixed cell for the elastic constants, 3 runs (3 atoms, 7×7×7 k-mesh): from 6 s (1 step) to 12 s (3 steps) on 4 vCPUs (AMD EPYC), summing to 29 s.", "HSEsol relaxation in a fixed cell for the elastic constants, 2 runs (3 atoms, 5×5×5 k-mesh, 4 steps): 27 to 28 s each on 16 vCPUs (AMD EPYC).", "r²SCAN single point for the elastic constants, 4 runs (3 atoms): from 3 s (5×5×5 k-mesh) to 9 s (7×7×7 k-mesh) on 4 vCPUs, summing to 21 s.", "Together these used 18 vCPU-minutes."]}}